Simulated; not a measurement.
{"formula": "La2Rh4Sb3As", "space_group": "P-4m2", "property": "Bader charges", "method": {"name": "r²SCAN, with Bader's analysis of the density", "program": "our DFT code", "known_error": "In our tests on over 100 crystals, our DFT code's and VASP's mean charges of an element differed by 0.01 e in the median, and by about 0.3 e at most, in perchlorates, where our DFT code's match a calculation with all the electrons."}, "notes": ["Sites are numbered by element in the order of the structure's list, and are given only where an element's atoms differ by 0.05 e or more.", "A Bader charge is not an oxidation state: in a salt it's usually smaller, and in an alloy it also counts how the atoms share the space.", "Our own script averages the atoms' charges, and gives any maximum of the density on a bond between two like atoms of a non-metal or metalloid to those atoms.", "Electrons between the atoms, as in an electride, count as an atom's unless the density has a maximum there.", "The values leave out spin–orbit coupling.", "The remaining notes are on the crystal's structure and ground state.", "The magnetic orders were compared without spin–orbit coupling, which is strong on Rh, and can change which is lowest."], "caution": "The crystal's structure or ground state is in some doubt; see the notes after the results.", "values": {"mean_charges_e": {"La": 1.59, "Rh": -0.73, "Sb": 0.02, "As": -0.33}, "charges_of_unlike_sites_e": {"Rh1": -0.66, "Rh2": -0.66, "Rh3": -0.8, "Sb1": 0.16, "Sb2": -0.04}, "mean_basin_volumes_Å3": {"La": 22.1, "Rh": 20.4, "Sb": 22.0, "As": 19.1}}, "structure": {"cell": {"a": 4.523, "c": 10.303}, "sites": [["La", "2g", 0, 0.5, 0.2572], ["Rh", "1a", 0, 0, 0], ["Rh", "1b", 0.5, 0.5, 0], ["Rh", "2g", 0, 0.5, 0.6132], ["Sb", "1c", 0.5, 0.5, 0.5], ["Sb", "2g", 0, 0.5, 0.8657], ["As", "1d", 0, 0, 0.5]], "relaxed_in": "r²SCAN", "starting_structure": "a calculated one from the Alexandria database"}, "ground_state": {"method": "r²SCAN", "program": "our DFT code", "energy_above_hull_meV_per_atom": 25, "magnetic_order": "antiferromagnetic", "kind_of_order_is_decided_in_this_method": false}, "notes_on_the_results": {"notes": ["The remaining notes are on the crystal's structure and ground state.", "The magnetic order is undecided, since the lowest states are too close to rank with confidence. DFT often gives a metal weak moments that the real one lacks, so this one's may not be real."]}, "run_times": {"this_property": ["Our DFT code, r²SCAN single point with Bader charges (20 atoms, 256 k-points, spin-polarised): 79 s on 16 vCPUs (AMD EPYC)."]}}